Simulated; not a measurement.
{"formula": "EuTe", "space_group": "Fm-3m", "property": "the elastic constants, and the bulk, shear and Young's moduli", "method": {"name": "small strains, starting from the crystal as relaxed in r²SCAN", "program": "our DFT code", "run_in": "r²SCAN", "as_run": ["Our DFT code strained the relaxed crystal, in r²SCAN."], "in_general": "The cell is strained slightly along each independent direction, its atoms are relaxed, and the elastic constants are read from the stresses, in the ground state's own method and magnetic order. The moduli are Hill's means for a dense polycrystal at 0 K. They say how a perfect crystal gives at first, and nothing of when it yields or breaks. Our DFT code, VASP or ABINIT gives the forces and stresses, and our own scripts fit the constants to them. Outside our DFT code they also relax the atoms, and they correct VASP's stress for its cutoff.", "caveats": ["The ground state's runs didn't search the filling of the open d or f shell, so a state of lower energy, perhaps with a gap, may have been missed."]}, "notes": ["Our DFT code strained the relaxed crystal, in r²SCAN."], "structure": {"cell": {"a": 6.561}, "sites": [["Eu", "4a", 0, 0, 0], ["Te", "4b", 0.5, 0.5, 0.5]], "relaxed_in": "r²SCAN", "starting_structure": "a measured one from the Crystallography Open Database"}, "values": {"bulk_modulus_in_GPa": 35, "shear_modulus_in_GPa": 25, "Young's_modulus_in_GPa": 61}, "notes_on_the_results": {"notes": ["Elastic constants in GPa (atoms relaxed under strains of about 2%): C₁₁ = 93.7, C₁₂ = 5.9, C₄₄ = 17.2.", "A polycrystal, by Hill's mean: bulk modulus 35.2 GPa, shear modulus 25.3 GPa, Young's modulus 61.2 GPa, Poisson's ratio 0.21."]}, "run_times": {"this_calculation": ["Our DFT code, r²SCAN relaxation in a fixed cell for the elastic constants, 3 runs (2 atoms, 18×18×18 k-mesh, spin-polarised, 1 step): 16 s to 2.8 min each on 16 vCPUs (Intel Xeon), summing to 4.1 min."]}}